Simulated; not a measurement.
{"formula": "Li2GeVO5", "space_group": "P4/nmm", "property": "Bader charges", "method": {"name": "r²SCAN+U (U = 1 eV on V), with Bader's analysis of the density", "program": "our DFT code", "known_error": "In our tests on over 100 crystals, our DFT code's and VASP's mean charges of an element differed by 0.01 e in the median, and by about 0.3 e at most, in perchlorates, where our DFT code's match a calculation with all the electrons."}, "notes": ["Sites are numbered by element in the order of the structure's list, and are given only where an element's atoms differ by 0.05 e or more.", "A Bader charge is not an oxidation state: in a salt it's usually smaller, and in an alloy it also counts how the atoms share the space.", "Our own script averages the atoms' charges, and gives any maximum of the density on a bond between two like atoms of a non-metal or metalloid to those atoms.", "The remaining notes are on the crystal's structure and ground state.", "r²SCAN+U can choose the wrong magnetic order, or give one to a crystal that really has none.", "A U can give moments to a compound with one d electron that really has none, as it does the metal SrVO₃, and VO₂, whose ions really pair."], "caution": "The crystal's structure or ground state is in some doubt; see the notes after the results.", "structure": {"origin_choice": 2, "cell": {"a": 6.508, "c": 4.511}, "sites": [["Li", "4d", 0, 0, 0], ["Ge", "2b", 0.75, 0.25, 0.5], ["V", "2c", 0.25, 0.25, 0.4046], ["O", "2c", 0.25, 0.25, 0.7672], ["O", "8i", 0.25, 0.5356, 0.2655]], "relaxed_in": "r²SCAN+U (U = 1 eV on V)", "starting_structure": "a calculated one from the Materials Project"}, "values": {"mean_charges_e": {"Li": 0.91, "Ge": 2.47, "V": 2.15, "O": -1.29}, "charges_of_unlike_sites_e": {"O1": -1.06, "O2": -1.34}, "mean_basin_volumes_Å3": {"Li": 3.2, "Ge": 7.6, "V": 7.6, "O": 14.8}}, "ground_state": {"method": "r²SCAN+U", "program": "our DFT code", "energy_above_hull_meV_per_atom": 3, "magnetic_order": "antiferromagnetic", "kind_of_order_is_decided_in_this_method": false}, "notes_on_the_results": {"notes": ["The remaining notes are on the crystal's structure and ground state.", "The magnetic order is undecided, since the lowest states are too close to rank with confidence.", "The gap depends on the order: in r²SCAN+U and on the same k-points, another state, with a net moment of 1.0 μB per formula unit, has a gap that is 0.28 eV narrower."]}, "run_times": {"this_property": ["Our DFT code, r²SCAN+U single point with Bader charges (36 atoms, 96 k-points, spin-polarised): 42 s on 16 vCPUs (AMD EPYC)."]}}